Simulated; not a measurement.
{"formula": "Mn2Pd8As", "space_group": "P4/mmm", "property": "relaxed structure and formation energy", "method": {"name": "r²SCAN", "program": "dft", "known_error": "On magnetic metals in our tests, it missed measured formation enthalpies by 0.08 eV per atom and volumes by 2% on average. Its competing phases and elements may have used any of our builds. Put on one zero, their energies agreed within 0.13 meV per atom in nine of ten, but about one magnetic run in fifty ended in another state."}, "notes": ["A learned potential took the relaxation's first steps, and DFT finished it. No distortion of lower symmetry was looked for, except any that an order of spins or orbitals brings, so the crystal may be unstable against one.", "The hull is built from a list of measured and predicted phases of these elements, in the same method. Most of those were relaxed by a learned potential and then loosely by DFT, which in a few left the potential's cell as it was.", "In our tests the cohesive energies of 22 transition metals missed by 0.4 eV per atom on average, and a compound carries its elements' errors in proportion.", "The states at the Fermi level are averaged over about 0.1 eV.", "A label such as Pd1 counts that element's sites, in the structure's order.", "Our list of phases has no other structure of this formula, so none was compared.", "r²SCAN can give a metal moments that are too large, or that the real one lacks, and can choose the wrong order."], "caution": "Some of these results are doubtful; see the notes after them.", "structure": {"cell": {"a": 3.957, "c": 10.755}, "sites": [["Mn", "2g", 0, 0, 0.3232], ["Pd", "2e", 0, 0.5, 0.5], ["Pd", "2h", 0.5, 0.5, 0.3211], ["Pd", "4i", 0, 0.5, 0.1396], ["As", "1c", 0.5, 0.5, 0]], "relaxed_in": "r²SCAN", "before_relaxation": {"source": "a guess, made by putting other elements into another crystal's structure, and relaxing or resizing it with learned potentials", "space_group": "P4/mmm", "cell": {"a": 3.947, "c": 10.852}, "sites": [["Mn", "2g", 0, 0, 0.3217], ["Pd", "2e", 0, 0.5, 0.5], ["Pd", "2h", 0.5, 0.5, 0.3217], ["Pd", "4i", 0, 0.5, 0.1403], ["As", "1c", 0.5, 0.5, 0]]}}, "values": {"formation_energy_eV_per_atom": -0.414, "energy_above_hull_meV_per_atom": 3, "cohesive_energy_eV_per_atom": 4.24, "band_gap_eV": 0.0, "states_at_fermi_level_per_eV_per_atom": 0.31, "unenhanced_sommerfeld_coefficient_mJ_per_K2_per_mol_of_atoms": 0.74, "density_g_per_cm3": 10.22, "volume_Å3_per_atom": 15.31, "magnetic_order": "antiferromagnetic", "kind_of_order_is_decided_in_this_method": false, "net_moment_μB_per_formula_unit": 0.0, "dimensions_of_bonding": 3, "is_polar": false, "nearest_neighbours_Å": {"Pd–As": 2.48, "Mn–Pd": 2.74, "Pd–Pd": 2.76}, "neighbours": {"Mn": "12 Pd (4 at 2.74 and 8 at 2.80 Å) [cuboctahedron]", "Pd1": "4 Mn at 2.74 Å and 8 Pd (4 at 2.76 and 4 at 2.80 Å) [cuboctahedron]", "Pd2": "8 Pd (4 at 2.76 and 4 at 2.78 Å) and 4 Mn at 2.80 Å [cuboctahedron]", "Pd3": "2 As at 2.48 Å (106° apart), 7 Pd (2 at 2.78, 4 at 2.80 and 1 at 3.00 Å) and 2 Mn at 2.80 Å", "As": "8 Pd at 2.48 Å [AsPd₈ cube]"}, "shortest_distances_of_other_pairs_Å": {"Mn–Mn": 3.8}, "lowest_mixture_of_other_formulas": [{"formula": "MnPd5As", "space_group": "P4/mmm", "share_of_atoms": 0.636, "formation_energy_eV_per_atom": -0.448, "structure_is_from": "OQMD"}, {"formula": "MnPd3", "space_group": "I4/mmm", "share_of_atoms": 0.364, "formation_energy_eV_per_atom": -0.364, "structure_is_from": "the Materials Project"}], "energy_above_that_mixture_meV_per_atom": 3}, "notes_on_the_results": {"notes": ["The formation energy is relative to antiferromagnetic δ-Mn (lower in r²SCAN than its usual form), fcc Pd (ferromagnetic in r²SCAN, unlike the real metal; the moments lower that metal by about 10 meV per Pd atom) and black As (not its usual form).", "The relaxed crystal is itself among the listed phases, one built by analogy with a form of Pt₈In₂As.", "The magnetic order is undecided, since the lowest states are too close to rank with confidence."]}, "run_times": {"relaxation_and_ground_state": ["The learned potential PET-OMat, first guess at the structure, which DFT may not use (11 atoms): 10 s on 4 vCPUs (AMD EPYC).", "r²SCAN single point, 3 runs (11 atoms, spin-polarised): from 13 s (64 k-points) to 23 s (256 k-points, light settings) on 4 vCPUs (AMD EPYC), summing to 53 s.", "r²SCAN single point, 14 runs (spin-polarised): from 11 s (11 atoms, 648 k-points) to 78 s (44 atoms, 64 k-points, light settings) on 16 vCPUs (AMD EPYC), summing to 5.1 min.", "r²SCAN relaxation, 3 runs (spin-polarised): from 18 s (11 atoms, 256 k-points, 5 steps) to 78 s (22 atoms, 324 k-points, 5 steps) on 16 vCPUs (AMD EPYC), summing to 1.9 min.", "r²SCAN single point with band energies (22 atoms, 324 k-points, bands at 77 k-points, spin-polarised): 67 s on 16 vCPUs (AMD EPYC).", "Together these used 2.3 vCPU-hours."]}}